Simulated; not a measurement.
{"formula": "CsRbGeSe3", "space_group": "C2/m", "property": "Bader charges", "method": {"name": "r²SCAN+rVV10, with Bader's analysis of the density", "program": "our DFT code", "known_error": "In our tests on over 100 crystals, our DFT code's and VASP's mean charges of an element differed by 0.01 e in the median, and by about 0.3 e at most, in perchlorates, where our DFT code's match a calculation with all the electrons."}, "notes": ["Sites are numbered by element in the order of the structure's list, and are given only where an element's atoms differ by 0.05 e or more.", "A Bader charge is not an oxidation state: in a salt it's usually smaller, and in an alloy it also counts how the atoms share the space.", "Our own script averages the atoms' charges, and gives any maximum of the density on a bond between two like atoms of a non-metal or metalloid to those atoms.", "The remaining notes are on the crystal's structure and ground state.", "The gap in r²SCAN+rVV10 is typically 20 to 30% too narrow, by our tests."], "values": {"mean_charges_e": {"Cs": 0.8, "Rb": 0.82, "Ge": 1.04, "Se": -0.89}, "charges_of_unlike_sites_e": {"Se1": -0.79, "Se2": -0.92, "Se3": -0.95}, "mean_basin_volumes_Å3": {"Cs": 40.0, "Rb": 29.4, "Ge": 16.1, "Se": 41.8}}, "structure": {"cell": {"a": 14.046, "b": 7.239, "c": 10.212, "beta": 125.55}, "sites": [["Cs", "4i", 0.1992, 0, 0.8226], ["Rb", "4i", 0.4156, 0, 0.6376], ["Ge", "4i", 0.1212, 0, 0.1883], ["Se", "4g", 0, 0.2467, 0], ["Se", "4i", 0.1143, 0, 0.4073], ["Se", "4i", 0.3037, 0, 0.2397]], "relaxed_in": "r²SCAN+rVV10", "starting_structure": "a calculated one, made by putting other elements into a structure from the Materials Project or the Crystallography Open Database and relaxing it with the learned potential PET-OMat"}, "ground_state": {"method": "r²SCAN+rVV10", "program": "our DFT code", "energy_above_hull_meV_per_atom": 0, "magnetic_order": "none"}, "run_times": {"this_property": ["Our DFT code, r²SCAN+rVV10 single point with Bader charges (12 atoms, 100 k-points): 19 s on 16 vCPUs (Intel Xeon)."]}}